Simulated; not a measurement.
{"formula": "Y6PtI10", "space_group": "P-1", "property": "band gap under pressure", "method": {"name": "r²SCAN+rVV10, from cells of slightly less and more volume with the shape and atoms relaxed, at 0 K", "program": "dft", "known_error": "In our tests of r²SCAN on nine mostly stiff crystals without moments, the gap's dE/d ln V was on average 1.0 eV from the measured one and its dE/dP 7 meV per GPa, though a soft crystal's error per GPa can be many times that."}, "notes": ["The slopes leave out spin–orbit coupling, which can change them."], "caution": "The crystal's structure or ground state is in some doubt; see the notes after the results.", "values": {"gap_slope_with_pressure_meV_per_GPa": -111, "gap_slope_with_log_volume_eV": 2.36, "least_direct_gap_slope_with_log_volume_eV": 1.89, "hydrostatic_bulk_modulus_GPa": 21.3}, "structure": {"cell": {"a": 7.602, "b": 9.576, "c": 9.594, "alpha": 107.6, "beta": 97.14, "gamma": 105.14}, "sites": [["Y", "2i", 0.0272, 0.7082, 0.9114], ["Y", "2i", 0.1152, 0.039, 0.7539], ["Y", "2i", 0.3566, 0.1293, 0.169], ["Pt", "1a", 0, 0, 0], ["I", "2i", 0.0881, 0.3733, 0.8149], ["I", "2i", 0.2117, 0.732, 0.6416], ["I", "2i", 0.2698, 0.0903, 0.4679], ["I", "2i", 0.3657, 0.4629, 0.2773], ["I", "2i", 0.4512, 0.8119, 0.0941]], "relaxed_in": "r²SCAN+rVV10", "starting_structure": "a calculated one from the Materials Project"}, "ground_state": {"method": "r²SCAN+rVV10", "program": "dft", "energy_above_hull_meV_per_atom": 0, "band_gap_eV": 0.76, "band_gap_with_spin_orbit_eV": 0.73, "magnetic_order": "none"}, "notes_on_the_results": {"notes": ["With 2% less and more volume (steps of 0.02 in ln V), and the shape and atoms relaxed, the pressure changes by +0.46 and −0.40 GPa, which is a bulk modulus of 21.3 GPa. Each 1% of volume changes a by 0.32%, b by 0.27% and c by 0.30%, and the angles too.", "The r²SCAN+rVV10 gap changes by −48 meV when squeezed and by +46 meV when stretched, so dE/d ln V is 2.36 eV and dE/dP is −110.6 meV per GPa.", "The least direct gap changes by −39 meV when squeezed and by +37 meV when stretched, so its dE/d ln V is 1.89 eV and its dE/dP is −88.9 meV per GPa.", "The remaining notes are on the crystal's structure and ground state.", "In our tests on compounds of Rh, Ir, Pd, Pt or Au with oxygen or a halogen, so narrow a gap in r²SCAN+rVV10 was typically 45 to 65% narrower than HSE06's, which may itself be too wide."]}, "run_times": {"this_property": ["r²SCAN+rVV10 relaxation in a fixed cell, 9 runs (17 atoms, 80 k-points): from 25 s (1 step) to 77 s (4 steps) on 16 vCPUs, summing to 8.7 min.", "r²SCAN+rVV10 single point with band energies, 3 runs (17 atoms, 36 k-points, bands at 66 k-points): 26 to 27 s each on 16 vCPUs (AMD EPYC), summing to 80 s.", "Together these used 2.7 vCPU-hours."]}}